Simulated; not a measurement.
{"formula": "CuGaSe2", "space_group": "I-42d", "property": "barrier to an ion's migration", "of": {"ion": "Cu", "charge": 1, "mechanism": "interstitial", "path": "the easiest"}, "method": {"name": "r²SCAN in a supercell, on paths from nudged elastic bands in the learned potential PET-MAD", "program": "The DFT code, with UPET 0.3.1 and ASE 3.30 for the paths", "known_error": "For insulators' own interstitials we have compared only four barriers with measurements, and plain r²SCAN was 0.2 to 0.4 eV too low for F in three fluorites, and 0.06 for Ag in AgBr."}, "notes": ["The barrier is the least energy, above the lowest form of one isolated interstitial, at which the hops that were found join into an endless path. The energy to make the interstitial, its binding to other defects, and zero-point motion are left out.", "The supercell has 64 atoms and repeats every 11.2 Å, with the crystal's lattice held. The interstitial is made by adding Cu⁺, against a uniform background charge, so no polaron goes with it.", "The potential's own values, the hops' lengths, the neighbours at the saddle and the size corrections come from structures that the learned potential PET-MAD relaxed and DFT didn't. The potential was trained on r²SCAN, and has no notion of charge.", "Each energy has its own size correction, for the strain between the defect and its periodic copies, which the potential finds in a cell of 320 atoms.", "The limiting hop is that of DFT's path, and needn't be the one that sets the potential's own barrier.", "Fixed settings of the search for hops, unless a run says otherwise: BFGS relaxes the defect's forms to 0.015 eV/Å or for 150 steps, whichever comes first. A band starts with 5 to 9 images between its ends, and has springs of 1 eV/Å² and the improved tangent. FIRE moves it to 0.3 eV/Å or for 25 steps, and then, with its top image climbing and looser limits for the others, to 0.04 eV/Å or for 80 steps. A band that passes a resting place is split there. A top image that hasn't settled is then moved on its own, by BFGS. A hop is given up if its ends relax to other places, if over 0.12 eV/Å is left on its top image, or if an atom jumps over 2.2 Å between images. In a larger cell BFGS relaxes each form and saddle to 0.01 eV/Å or for 110 steps, with a saddle kept from moving along its band. Any band still running 120 minutes into the search is stopped, and so is any relaxation at 180 minutes.", "Fixed settings of DFT's correction of a hop: it takes up to 10 quasi-Newton steps, which start from the potential's force constants and move no atom over 0.2 Å. They end once the next is predicted to change the energy by under 0.02 eV, or 0.06 after the last that is allowed, and that change is added. A saddle whose first forces reach 0.15 eV/Å (rms) is also tested by a step off it, if any step is left.", "The remaining notes are on the crystal's structure and ground state.", "r²SCAN puts Cu's and Ag's filled d levels too high, so such a compound's gap is typically 0.6 to 1.1 eV too narrow, and can close."], "caution": "Some of these results are doubtful; see the notes after them.", "structure": {"cell": {"a": 5.608, "c": 11.097}, "sites": [["Cu", "4a", 0, 0, 0], ["Ga", "4b", 0, 0, 0.5], ["Se", "8d", 0.2464, 0.25, 0.125]], "relaxed_in": "r²SCAN", "starting_structure": "a measured one from the Crystallography Open Database"}, "values": {"barrier_eV": 0.1, "path_crosses_the_crystal": "along a, or along a like direction in a separate row", "hops_calculated_in_DFT": [{"between": "form A and form B", "length_Å": 1.06, "direction": "along ⟨221⟩", "saddle_above_the_lowest_form_eV": 0.04}, {"between": "form B and form B", "length_Å": 2.16, "direction": "along ⟨201⟩", "saddle_above_the_lowest_form_eV": 0.1}, {"between": "form B and form D", "atoms_move_by_Å": [1.33, 1.18], "saddle_above_the_lowest_form_eV": 0.21}], "energy_above_the_lowest_form_eV": {"form A": 0.0, "form B": 0.03, "form D": 0.21}, "neighbours_of_the_moving_ion": {"at_the_limiting_saddle": "6 Se at 2.63 to 3.07 Å, 2 Ga at 2.68 Å and 2 Cu at 2.38 Å", "nearest_other_atom_there": "Ga at 4.49 Å", "nearest_Se_there_had_they_not_moved": "2.55 to 3.06 Å"}, "size_correction_in_the_barrier_eV": 0.0, "by_the_learned_potential_alone": {"barrier_eV": 0.22, "energies_along_the_limiting_hop_without_size_correction_eV": [0.12, 0.15, 0.2, 0.23, 0.2, 0.14, 0.12], "limiting_hop_bows_by_Å": 0.6}}, "ground_state": {"method": "r²SCAN", "program": "dft", "energy_above_hull_meV_per_atom": 0, "magnetic_order": "none"}, "notes_on_the_results": {"notes": ["As the potential relaxes it, without DFT, the interstitial can rest in several forms. Form A is at (0.00, 0.00, 0.25), with 4 Se at 2.50 Å and 3 Ga at 2.88 to 2.95 Å. Form B, which is 0.12 eV higher, is at (0.11, 0.62, 0.05), with 3 Se at 2.37 to 2.42 Å and 1 Ga at 2.55 Å. Form C, which is 0.22 eV higher, is a pair of Cu atoms 2.38 Å apart, in place of one on a site of Cu. Form D, which is 0.21 eV higher, is a pair of Cu atoms 2.38 Å apart, in place of one on a site of Cu.", "For the lowest interstitial, the limiting saddle, the other forms and the other saddles, DFT's energy is that of a structure which the potential relaxed and DFT didn't, since DFT's forces on it were already small.", "On the potential's interstitial and saddle, r²SCAN found forces of 0.03 eV/Å (rms), so small that the energy to be gained by relaxing was only estimated.", "Joining hops into one network in all three directions takes 0.24 eV, by a calculation that rests partly on structures which only the potential relaxed.", "In the supercell the potential has 0.22 eV for the saddle that limits its own easiest path, and on the same structures, with no atom moved, a second potential, PET-OMat, has 0.21 eV.", "The search follows a limited number of forms and hops, and can miss a lower path. Of 23 candidate hops, 11 were followed to a saddle, and 5 of those proved to be several hops in a row."]}, "run_times": {"this_property": ["The learned potential PET-MAD, relaxations and nudged elastic bands for an interstitial's hops (65 atoms, at least 11 paths, minima and saddles relaxed again with 321 atoms): 9.0 min on 16 vCPUs (AMD EPYC).", "The learned potential PET-MAD, finite-difference Hessian to precondition DFT's steps, 6 runs (65 atoms): 90 s to 1.9 min each on 4 vCPUs (AMD EPYC), summing to 10 min.", "r²SCAN single point, 6 runs (65 atoms, 9 k-points, charged cell): 65 s to 2.9 min each on 16 vCPUs, summing to 8.7 min.", "Together these used 5.4 vCPU-hours."]}}